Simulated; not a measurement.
{"material": "amorphous SiO₂/largely crystalline HfO₂ with an oxide layer of 75% B and 25% Ce", "family": "dipole layers between amorphous silica and largely crystalline hafnia", "design": {"dopant": "B", "codopant": "Ce", "share": 25}, "added_cations_1e14_per_cm2": {"B": 5.44, "Ce": 1.81}, "method": "Learned potentials made this structure. NEP89 quenched the two films, and PET-MAD relaxed them, and then, with every mass set to 25 u, melted the middle of the stack at 5000 K, held it at 3200 K for 4.5 ps, cooled it to 1400 K in 9 ps and then to 100 K, and relaxed it. r²SCAN at 500 eV (PAW, Γ point, dipole correction) then relaxed it for up to 12 steps, towards 0.12 eV/Å. Atoms tagged 0 stayed where the potentials put them, and those tagged 2 moved as one body. The undoped stacks' and crystalline oxides' values were calculated beforehand in the DFT code, with the same PAW files. A threshold shift is the vacuum step of a blank, which is the same stack with a layer of HfO₂, less this stack's.", "check_against_measurements": "This method missed its check: for six elements, differences between mean shifts were 0.32 V off, where 0.25 was allowed and predicting no change gives 0.44. That supports a large change's direction, and not its size. The other quantities are unchecked. No measured shift was compared for B. No measured shift was compared for Ce.", "limits": "There is no silicon channel, gate metal or fixed charge, and the layer was put at the interface by hand. The potentials have no explicit long-range electrostatics. PET-MAD's energies favour large dipoles more than r²SCAN's do, so it probably exaggerates differences between layers. The slab's free faces can set its gap. The melt's height is fixed by an assumed volume for each oxide, which the added thickness mostly repeats.", "note": "This is one small glass. Its step scatters from glass to glass by 0.6 to 1.2 V, depending on the layer, so only the mean of many is a prediction. A state's shares are as the DFT code divides it among the atoms, and another division would give other shares.", "zero_of_the_shifts": "The blank only adds HfO₂ to HfO₂, which should shift nothing, yet its vacuum step lies 0.26 ± 0.05 V from that of the stack with no layer, for an unknown cause. So the zero of these shifts is unsure by about that much, and those from the blank were mostly more negative than the measured ones.", "threshold_shift_of_all_cells_V": {"mean": -0.508, "standard_error": 0.073, "cells": 122, "mean_from_the_stack_with_no_layer": -0.241}, "r2SCAN": {"vacuum_step_hafnia_less_silica_eV": -0.255, "slab_gap_eV": 0.483, "highest_filled_state_shares": {"O": 0.96, "Si": 0.0, "Hf": 0.04, "B": 0.0, "Ce": 0.0}, "lowest_empty_state_shares": {"O": 0.04, "Si": 0.0, "Hf": 0.0, "B": 0.0, "Ce": 0.96}, "threshold_shift_V": -1.021, "largest_force_left_eV_per_angstrom": 0.1, "dopants": {"B": {"effective_coordination_number": 3.12, "oxygen_bond_angstrom": 1.39, "share_of_its_oxygens_on_Si": 0.12, "share_of_its_oxygens_on_Hf": 0.62}, "Ce": {"effective_coordination_number": 5.34, "oxygen_bond_angstrom": 2.24, "share_of_its_oxygens_on_Si": 0.7, "share_of_its_oxygens_on_Hf": 0.3}}, "Si_O_Si_bridges": 41, "oxygens_on_one_Si": 14, "O_O_bonds": 0}, "structure_from_the_learned_potentials": {"cell_angstrom": [10.5, 10.5, 29.0], "elements": "O O O O O O Si O Si Si Si O O O O O Si Si Si O O O O O O Si Si Si O O O Si O O O O Si O O O O Si O O O O Si Si O O Si Si O O Si O O O O O Si Si Si Si O O O Si O O O Si O O Hf O O Hf Hf Hf O O O Hf O O O O Hf O O O Hf O O Hf O O O O Hf O Hf O O Hf O O O O O O Hf Hf Hf O Hf Hf O O O Hf Hf O Hf O O O Hf O Hf O O O O O O O O Hf Hf O O Hf B O B O O O B O B Ce O O O O O O B O O Ce B", "tags": "010001100100101110101101100111011110100001101111011100001100000110101010222211121121122122122121222111221222211122111111122211121211212121222211111111111111111111111", "positions_angstrom": [[2.609, 7.785, 8.245], [7.451, 5.797, 12.125], [5.663, 5.964, 8.462], [4.306, 8.141, 6.296], [8.296, 1.01, 6.133], [6.531, 8.205, 11.757], [0.801, 0.322, 11.944], [8.242, 5.737, 7.457], [5.286, 4.387, 8.395], [10.243, 3.188, 12.077], [10.488, 8.053, 6.41], [6.395, 3.799, 7.386], [4.411, 4.825, 12.115], [2.153, 3.563, 5.676], [8.637, 3.031, 12.26], [1.546, 9.859, 8.886], [0.45, 0.014, 15.902], [8.825, 5.439, 5.97], [1.292, 8.276, 9.003], [3.838, 4.085, 7.733], [4.361, 1.025, 9.878], [9.297, 5.987, 15.103], [0.274, 1.742, 5.966], [8.604, 0.267, 18.046], [4.903, 10.382, 12.154], [6.728, 1.001, 6.463], [0.624, 3.317, 6.211], [3.848, 0.884, 11.406], [7.744, 6.927, 9.73], [10.406, 0.422, 10.603], [6.477, 1.127, 8.091], [5.62, 0.318, 9.171], [7.542, 10.359, 12.784], [6.695, 10.344, 10.275], [2.045, 1.455, 18.485], [6.797, 8.0, 7.48], [1.225, 3.415, 9.314], [1.538, 8.068, 5.892], [9.853, 0.628, 8.161], [2.889, 5.972, 6.221], [6.051, 10.086, 6.039], [0.248, 7.94, 11.955], [1.597, 1.854, 9.137], [4.785, 4.361, 5.316], [3.686, 2.446, 11.8], [5.153, 3.767, 9.888], [3.878, 3.834, 10.949], [0.593, 0.597, 9.165], [9.567, 6.902, 5.672], [2.514, 4.144, 10.049], [6.405, 9.823, 11.781], [7.717, 7.173, 11.323], [9.976, 4.324, 5.641], [4.895, 9.647, 8.361], [7.15, 6.618, 8.274], [6.222, 2.207, 5.479], [0.875, 6.889, 12.993], [1.05, 7.832, 10.533], [7.487, 4.775, 5.207], [0.604, 3.731, 7.765], [3.409, 4.463, 6.199], [5.507, 8.925, 7.042], [6.265, 3.812, 5.766], [5.496, 1.536, 14.92], [2.379, 0.262, 11.654], [0.049, 7.833, 8.062], [0.091, 3.497, 10.512], [2.859, 7.511, 6.661], [0.373, 4.183, 13.179], [9.984, 9.557, 6.061], [0.392, 9.429, 12.628], [9.77, 0.587, 6.554], [8.841, 3.604, 21.779], [1.848, 8.855, 21.786], [7.091, 10.269, 22.264], [3.591, 1.209, 23.793], [10.456, 0.181, 20.117], [8.949, 4.686, 19.265], [1.504, 10.146, 19.112], [5.343, 2.356, 23.367], [9.245, 2.546, 16.096], [3.315, 8.097, 15.171], [3.596, 8.9, 23.744], [7.783, 6.399, 16.271], [9.08, 6.298, 18.022], [1.844, 6.133, 21.976], [7.094, 6.46, 23.788], [5.979, 5.598, 15.204], [7.093, 5.019, 22.262], [1.844, 3.605, 21.781], [6.931, 0.938, 15.508], [5.346, 3.602, 21.78], [3.592, 10.268, 22.267], [5.225, 5.031, 17.893], [8.843, 8.853, 21.782], [4.482, 4.668, 16.17], [0.094, 6.459, 23.79], [5.342, 0.882, 21.978], [7.093, 1.21, 23.788], [0.876, 1.588, 16.055], [0.659, 5.643, 14.471], [9.174, 7.724, 11.724], [8.842, 2.356, 23.364], [3.594, 3.651, 23.738], [7.727, 3.592, 14.793], [1.845, 7.604, 23.368], [1.843, 0.883, 21.978], [0.092, 1.211, 23.791], [3.595, 6.458, 23.789], [3.61, 7.525, 19.716], [2.475, 5.058, 15.665], [0.55, 9.711, 17.344], [0.093, 10.27, 22.266], [3.593, 5.019, 22.262], [7.761, 9.887, 16.598], [1.032, 8.007, 19.147], [5.365, 4.019, 19.599], [5.492, 0.679, 19.372], [6.654, 2.317, 19.416], [1.502, 5.736, 17.78], [1.065, 7.503, 15.637], [5.344, 7.605, 23.364], [1.843, 2.356, 23.366], [0.092, 8.901, 23.742], [4.633, 9.167, 16.232], [0.176, 5.295, 20.134], [7.123, 4.948, 20.075], [8.843, 0.88, 21.976], [2.025, 6.204, 19.728], [5.341, 8.853, 21.779], [0.112, 7.51, 17.448], [5.821, 10.294, 17.653], [5.344, 6.131, 21.974], [9.479, 2.858, 18.982], [7.091, 8.902, 23.738], [8.862, 8.187, 16.596], [7.093, 3.653, 23.74], [6.402, 8.217, 16.138], [0.09, 3.652, 23.737], [0.093, 5.02, 22.263], [8.844, 7.605, 23.367], [8.844, 6.132, 21.976], [7.097, 10.409, 20.192], [8.679, 1.234, 19.719], [1.799, 4.556, 16.91], [7.952, 4.386, 17.054], [2.914, 2.472, 18.334], [0.55, 3.971, 16.433], [4.507, 0.28, 15.103], [1.626, 9.763, 15.064], [8.272, 3.559, 16.035], [3.554, 4.92, 20.133], [2.018, 8.445, 15.238], [6.327, 4.407, 13.142], [3.409, 9.009, 17.859], [2.742, 3.622, 17.548], [9.441, 10.433, 15.303], [0.282, 1.681, 12.715], [6.016, 2.105, 13.472], [3.637, 9.986, 19.928], [0.097, 2.69, 16.253], [4.911, 2.841, 15.686], [4.162, 2.356, 18.947], [8.364, 1.477, 13.807], [3.67, 8.726, 19.196]]}, "structure_after_r2SCAN": {"cell_angstrom": [10.5, 10.5, 29.0], "elements": "O O O O O O Si O Si Si Si O O O O O Si Si Si O O O O O O Si Si Si O O O Si O O O O Si O O O O Si O O O O Si Si O O Si Si O O Si O O O O O Si Si Si Si O O O Si O O O Si O O Hf O O Hf Hf Hf O O O Hf O O O O Hf O O O Hf O O Hf O O O O Hf O Hf O O Hf O O O O O O Hf Hf Hf O Hf Hf O O O Hf Hf O Hf O O O Hf O Hf O O O O O O O O Hf Hf O O Hf B O B O O O B O B Ce O O O O O O B O O Ce B", "tags": "010001100100101110101101100111011110100001101111011100001100000110101010222211121121122122122121222111221222211122111111122211121211212121222211111111111111111111111", "positions_angstrom": [[2.609, 7.785, 8.245], [7.364, 5.88, 12.123], [5.663, 5.964, 8.462], [4.306, 8.141, 6.296], [8.296, 1.01, 6.133], [6.488, 8.284, 11.754], [0.747, 0.414, 11.959], [8.242, 5.737, 7.457], [5.286, 4.387, 8.395], [10.212, 3.296, 12.085], [10.488, 8.053, 6.41], [6.395, 3.799, 7.386], [4.253, 4.953, 12.054], [2.153, 3.563, 5.676], [8.605, 3.099, 12.196], [1.544, 9.892, 8.862], [0.246, 0.304, 15.892], [8.825, 5.439, 5.97], [1.291, 8.31, 8.992], [3.838, 4.085, 7.733], [4.326, 1.054, 9.849], [9.096, 6.287, 15.076], [0.274, 1.742, 5.966], [8.377, 0.595, 18.032], [4.831, 10.445, 12.14], [6.728, 1.001, 6.463], [0.624, 3.317, 6.211], [3.79, 0.949, 11.375], [7.722, 6.956, 9.731], [10.372, 0.462, 10.602], [6.477, 1.127, 8.091], [5.598, 0.336, 9.17], [7.414, 10.471, 12.858], [6.664, 10.415, 10.299], [1.785, 1.749, 18.486], [6.797, 8.0, 7.48], [1.195, 3.45, 9.313], [1.538, 8.068, 5.892], [9.853, 0.628, 8.161], [2.889, 5.972, 6.221], [6.051, 10.086, 6.039], [0.193, 8.047, 11.939], [1.568, 1.887, 9.18], [4.785, 4.361, 5.316], [3.623, 2.518, 11.749], [5.134, 3.804, 9.9], [3.816, 3.903, 10.902], [0.581, 0.618, 9.176], [9.567, 6.902, 5.672], [2.485, 4.214, 9.984], [6.344, 9.9, 11.803], [7.668, 7.243, 11.318], [9.976, 4.324, 5.641], [4.895, 9.647, 8.361], [7.15, 6.618, 8.274], [6.222, 2.207, 5.479], [0.814, 6.996, 12.973], [1.013, 7.924, 10.529], [7.487, 4.775, 5.207], [0.604, 3.731, 7.765], [3.409, 4.463, 6.199], [5.507, 8.925, 7.042], [6.265, 3.812, 5.766], [5.325, 1.81, 14.842], [2.321, 0.34, 11.646], [0.049, 7.833, 8.062], [0.09, 3.59, 10.525], [2.859, 7.511, 6.661], [0.227, 4.316, 13.223], [9.984, 9.557, 6.061], [0.327, 9.521, 12.634], [9.77, 0.587, 6.554], [8.572, 3.836, 21.756], [1.579, 9.087, 21.763], [6.822, 10.5, 22.242], [3.322, 1.441, 23.77], [10.192, 0.456, 20.097], [8.693, 4.982, 19.254], [1.25, 10.437, 19.111], [5.074, 2.588, 23.344], [9.03, 2.84, 16.038], [3.108, 8.385, 15.124], [3.328, 9.132, 23.721], [7.586, 6.715, 16.244], [8.854, 6.563, 17.976], [1.575, 6.365, 21.954], [6.825, 6.691, 23.766], [5.734, 5.876, 15.124], [6.824, 5.25, 22.24], [1.575, 3.837, 21.759], [6.745, 1.259, 15.493], [5.077, 3.834, 21.757], [3.323, 10.5, 22.245], [5.022, 5.259, 17.848], [8.574, 9.085, 21.76], [4.253, 4.96, 16.139], [-0.174, 6.691, 23.768], [5.073, 1.113, 21.956], [6.824, 1.442, 23.766], [0.664, 1.882, 16.026], [0.458, 5.847, 14.489], [9.121, 7.812, 11.709], [8.573, 2.588, 23.341], [3.325, 3.882, 23.715], [7.558, 3.881, 14.693], [1.576, 7.836, 23.346], [1.574, 1.114, 21.955], [-0.176, 1.442, 23.768], [3.326, 6.689, 23.766], [3.351, 7.794, 19.667], [2.257, 5.348, 15.649], [0.333, 10.012, 17.33], [-0.176, 10.502, 22.244], [3.324, 5.25, 22.24], [7.533, 10.192, 16.616], [0.783, 8.289, 19.118], [5.109, 4.273, 19.586], [5.244, 0.928, 19.369], [6.397, 2.567, 19.43], [1.275, 6.0, 17.768], [0.848, 7.784, 15.606], [5.075, 7.837, 23.342], [1.574, 2.588, 23.344], [-0.177, 9.133, 23.719], [4.424, 9.453, 16.191], [-0.089, 5.568, 20.112], [6.855, 5.202, 20.051], [8.574, 1.112, 21.953], [1.769, 6.479, 19.735], [5.072, 9.085, 21.757], [-0.11, 7.791, 17.424], [5.604, 10.576, 17.62], [5.075, 6.362, 21.951], [9.193, 3.157, 18.951], [6.822, 9.133, 23.716], [8.632, 8.493, 16.614], [6.824, 3.884, 23.718], [6.17, 8.488, 16.102], [-0.179, 3.884, 23.715], [-0.176, 5.252, 22.241], [8.575, 7.837, 23.345], [8.575, 6.364, 21.954], [6.85, 10.666, 20.163], [8.42, 1.533, 19.731], [1.579, 4.838, 16.904], [7.707, 4.675, 16.963], [2.676, 2.742, 18.302], [0.328, 4.262, 16.401], [4.321, 0.575, 15.049], [1.419, 10.05, 15.054], [8.066, 3.858, 15.958], [3.288, 5.179, 20.098], [1.807, 8.722, 15.211], [6.088, 4.642, 13.199], [3.196, 9.282, 17.808], [2.525, 3.886, 17.504], [9.238, 10.716, 15.292], [0.252, 1.792, 12.705], [5.898, 2.299, 13.38], [3.382, 10.247, 19.898], [-0.122, 2.979, 16.217], [4.73, 3.189, 15.47], [3.934, 2.612, 18.889], [8.206, 1.693, 13.772], [3.418, 8.996, 19.148]]}, "run_times": ["melt and quench of 2 cells with the learned potential PET-MAD, 64 runs (165 atoms): 2,127 to 4,550 s each on 4 vCPUs (AMD EPYC, Intel Xeon).", "r²SCAN relaxation, 126 runs (165 atoms): 375 to 9,217 s each on 16 vCPUs (AMD EPYC, Intel Xeon).", "HSE06 single point, 3 runs (165 atoms): 893 to 955 s each on 16 vCPUs (Intel Xeon).", "r²SCAN relaxation, with no result as it passed its time limit: 21,604 s on 16 vCPUs (Intel Xeon)."]}